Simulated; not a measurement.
{"formula": "CsRbCa2As2", "space_group": "P4mm", "property": "spin–orbit splittings at the band edges", "method": {"name": "r²SCAN with spin–orbit coupling", "program": "dft", "known_error": "In our tests on 11 semiconductors with no atom heavier than tellurium, r²SCAN's split-off energies were typically 5% under the measured ones (in Carrier and Wei, arXiv:cond-mat/0403409), while its gaps are usually too narrow, and its spin splittings have had only one test against measurement (Sakano et al., arXiv:1205.3005)."}, "notes": ["The bands, and so the gap, were made self-consistent with spin–orbit coupling, with no atom moved.", "The remaining notes are on the crystal's structure and ground state.", "The gap in r²SCAN+rVV10 is typically 20 to 30% too narrow, by our tests."], "structure": {"cell": {"a": 5.133, "c": 8.06}, "sites": [["Cs", "1a", 0, 0, 0], ["Rb", "1b", 0.5, 0.5, 0.2537], ["Ca", "2c", 0.5, 0, 0.6255], ["As", "1a", 0, 0, 0.4443], ["As", "1b", 0.5, 0.5, 0.8082]], "relaxed_in": "r²SCAN+rVV10", "starting_structure": "a calculated one from the Open Quantum Materials Database"}, "values": {"r²SCAN_gap_without_the_coupling_eV": 1.85, "r²SCAN_gap_with_the_coupling_eV": 1.84, "valence_top_at": "M", "conduction_bottom_at": "Γ", "valence_spin_splitting_meV": 0, "valence_spin_splitting_coefficient_α_eV_Å": 0.07, "conduction_spin_splitting_meV": 0, "conduction_spin_splitting_coefficient_α_eV_Å": "under 0.05"}, "ground_state": {"method": "r²SCAN+rVV10", "program": "dft", "energy_above_hull_meV_per_atom": 4, "magnetic_order": "none"}, "notes_on_the_results": {"notes": ["Without the coupling, neither edge is a threefold level that lies clear of the other bands, so no split-off energy is given.", "Spins at the valence edge: the band's two branches lie within 1 meV of each other. Near M they part by 2αk, with a linear coefficient α of 0.07 eV Å across [0 0 1] and next to nothing along it. The spins circle round the point at right angles to k, in Rashba's pattern. Their component along any one axis makes up at most 50% of their squared length, with each direction of k weighted by its splitting squared. Rashba's pattern makes up 100% of the spins' squared length, with the same weights.", "Spins at the conduction edge: the band's two branches lie within 1 meV of each other. Near Γ they have no splitting that is linear in k, or one with a coefficient under 0.05 eV Å. The fit gives about 0.024, which is too small to be resolved here."]}, "run_times": {"this_property": ["r²SCAN single point, 2 runs (6 atoms): 6 s (75 k-points) and 8 s (192 k-points) on 4 vCPUs (AMD EPYC).", "r²SCAN single point with band energies, 2 runs (6 atoms, 75 k-points): 5 s (bands at 6 k-points) and 11 s (bands at 39 k-points) on 4 vCPUs (AMD EPYC).", "r²SCAN+SOC single point with band energies (6 atoms, 75 k-points, with a search for the band edges over many further k-points): 17 s on 16 vCPUs (AMD EPYC).", "Together these used 6.5 vCPU-minutes."]}}